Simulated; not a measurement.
{"film": "amorphous InGaZnO₄ (cooled at 270 K/ps)", "defect": "an added H₂ molecule", "series": "H₂ molecules in amorphous InGaZnO₄ (cooled at 270 K/ps), from site to site", "method": "Plane-wave PAW DFT in our DFT code, at the one k-point (¼, ¼, ¼) and at the film's own fixed lattice. r²SCAN found the structures, with the middle of a smooth cutoff at 330 eV in the searches and then at 540 eV. HSE06, DD-PBE0 and HISS are single points at those structures, at 510 eV. DD-PBE0 has 1/ε∞ = 0.279 of exact exchange, by the film's calculated ε∞, and HISS is a double range-separated hybrid. An even number of electrons was relaxed without spin, and then tested for a lower magnetic state in r²SCAN, but in the hybrids only at saddles with a narrow gap. \"HSE06, relaxed\" is no single point, but has each structure converged again in HSE06. At each charge DFT relaxed starting structures about the site, and for a full shell that stayed there a learned potential proposed more. The lowest form at the site was taken, which needn't be the lowest in the cell. Where hops were searched, it then settled, step by step, into any lower minimum that it reaches with its electrons kept, either over less than 0.2 eV or, if that minimum is no hop away, by a way no higher than its lowest hop. Values are for the settled form unless they say otherwise. Only intact H₂ was searched, and a split pair may lie lower. Its turning is treated as a harmonic vibration, which is crude in a wide void. A formation energy has the Fermi level at the conduction edge, counts O from ½O₂ and H from ½H₂ at rest, and has Kumagai and Oba's correction for a charge's images. A level (q/q′) is the Fermi level at which those charges tie. Levels are counted from the same method's conduction edge in the perfect cell, with its atoms at rest, so a negative one is in the gap and a positive one in the band. That edge is at Γ, from a 2×2×2 mesh. Electrons that spread over more than a quarter of the atoms are the band's, and give no value. Atoms' shares and charges, lengths and harmonic wavenumbers are r²SCAN's. A free energy adds the ideal gas and three modes for each atom that comes or goes, and no other change in the film's vibrations or edges. To see whether the glass itself had relaxed, each full shell's form was undone, with any missing O put back in the best of up to 25 holes. A form one hop away wasn't, and may include such a gain. It's the end of one of the lowest few hops, and others may end lower. In, Ga and Zn count as bonded to O within 2.65, 2.35 and 2.5 Å, and to H within 2.45, 2.2 and 2.25. A bond to O is broken or made if it passes that by 0.15 Å on both sides. Coordinates are in Å from the O, the vacant site, the H or the middle of two H.", "film's_making": "The film is modelled by 8 cubic, periodic and stoichiometric cells of 168 atoms, with no surface and no hydrogen of their own. A learned potential cooled each from a melt, at 270 K/ps from 1,900 to 700 K, at no pressure. r²SCAN relaxed the cells to zero pressure, though a cube keeps a shear stress of about 1 GPa, and aged them: it put a vacancy (neutral, and +2) or a proton at each O, or a hydride beside each metal atom, relaxed, undid that and relaxed again, and kept any form that was over 0.04 eV lower with no O–O or metal–metal bond. A wider search can still find lower ones. A sputtered or ALD film isn't made so, and its structure may differ.", "known_errors": "At 34 sites r²SCAN's search was repeated with twice the effort and another seed. Of their 60 forms, 49 kept their energy within 0.05 eV. Seven came out lower, by up to 0.4 eV (about 30% of r²SCAN's gap), and four higher, by up to 0.75. Forms in five compositions were relaxed again in cells eight times as large, in r²SCAN at the lower cutoff and with no new search. Some bare vacancies then gave their electrons to the band, and fell by 0.4 to 1.5 eV (30% of r²SCAN's gap or more), so the small cell can hold forms that a film wouldn't. They were all three neutral ones whose filled level lay within 0.3 eV of the conduction edge, three of 13 from there to 0.7, and seven of nine at +1 within 0.6, but none of 13 deeper forms. With electrons kept at the defect, 39 levels moved by 0.05 eV (root mean square; 4% of that gap), and 81 formation energies by 0.06, but 20 others, in which more than five atoms move over 0.5 Å, by 0.18 (15%). At the same structures, 16 r²SCAN levels differed in VASP by 0.04 eV, and 40 formation energies by 0.07 (root mean squares; 3 and 5% of the gap). From each method's conduction edge, 29 levels lay on average 0.57 eV higher in r²SCAN than in the RPA with G₀W₀'s edge, and 0.40 higher in HSE06 (19 and 14% of G₀W₀'s gap). DD-PBE0's and HISS's differed from the RPA's by 2 and 5% of it (root mean squares), though their gaps are 17% wider.", "lab_check": "We found no measured energy of H₂ in such a film, so that is unchecked. In crystalline ZnO, r²SCAN's harmonic H–H stretch was 1.4% under the one that measured lines imply.", "cell": {"atoms": "In24 Ga24 Zn24 O96", "side_Å": 12.91, "film's_density_g/cm³": 5.75}, "site": "cell 6, site 97, an O that was chosen beside its cell's widest void", "cell's_gap_eV": {"r²SCAN": 1.33, "HSE06": 2.44, "DD-PBE0": 3.42, "HISS": 3.37, "HSE06, relaxed": 2.51}, "charges": [{"charge": "0", "starting_structures": "33, of which 7 went to another place or bonding", "hydrogen_is": "H₂", "hydrogen": [{"nearest_O_Å": 2.04, "other_H_Å": 0.75, "Bader_charge_e": 0.05}, {"nearest_O_Å": 2.359, "other_H_Å": 0.75, "Bader_charge_e": -0.07}], "from_the_chosen_site_Å": 2.45, "film's_change": {"furthest_move": "O by 0.95 Å", "move_over_0.5_Å": "1 O and 1 In", "bonds_broken": "2 In–O", "bonds_made": "1 In–O"}, "atoms_within_3.5_Å_xyz": "H 0.23 -0.22 -0.19; H -0.23 0.22 0.19; O 1.93 -1.36 -0.26; O -1.37 1.72 -1.33; O -2.02 0.63 1.68; In -2.30 -1.29 0.57; In 1.27 -1.74 1.69; O 1.34 0.95 -2.25; Zn -0.35 1.62 2.27; O -1.96 -1.42 -1.59; Ga 0.30 2.34 -1.71; O -0.84 -1.98 2.01; O 1.13 0.12 2.74; Zn -2.43 1.99 0.31; In 2.94 0.39 -1.14", "H's_wavenumbers_cm⁻¹": [4226, 640, 584, 537, 324, 236], "formation_energy_eV": {"r²SCAN": 0.27, "HSE06": 0.35, "DD-PBE0": 0.33, "HISS": 0.24, "HSE06, relaxed": 0.34}, "a_lower_form_one_hop_away": {"hop": "from H₂ to one H on metal and a hydroxyl", "barrier_in_r²SCAN_eV": 0.27, "formation_energy_eV": {"r²SCAN": -0.02, "HSE06": -0.08, "DD-PBE0": -0.13, "HISS": -0.23}}, "to_add_for_a_free_energy_eV": {"for its H, against 0.05 bar of H₂": {"100 °C": 0.61}}}], "note_on_the_runs": "A run of rough relaxations has up to four, with the time of all and the steps of the longest.", "run_times": ["rough r²SCAN relaxations of a search, in our DFT code, 12 runs (168 to 170 atoms): 38 to 539 s each on 8 vCPUs (AMD EPYC).", "relaxations with a learned potential, and not DFT (170 atoms): 9 s on one shared H100.", "r²SCAN relaxation and single point, in our DFT code, 3 runs (168 to 170 atoms): 172 to 263 s each on 8 vCPUs (AMD EPYC, Intel Xeon).", "single points in HSE06, DD-PBE0, HISS, with the search for lower states, in our DFT code, 2 runs (168 to 170 atoms): 38 to 51 s each on one H200.", "HSE06 relaxation and single point, in our DFT code, 2 runs (168 to 170 atoms): 21 s each on one H200.", "r²SCAN force constants by finite differences, in our DFT code (170 atoms): 503 s on 8 vCPUs (AMD EPYC).", "the molecule H₂ in each method, in our DFT code (2 atoms): 52 s on one H200.", "single points in r²SCAN, HSE06, DD-PBE0, HISS, with the search for lower states, in our DFT code (168 atoms): 133 s on one H200.", "single points in HSE06, with the search for lower states, in our DFT code (168 atoms): 43 s on one H200."]}